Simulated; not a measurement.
{"formula": "Hf2SnC", "space_group": "P6_3/mmc", "property": "a first look at the mean thermal expansion and, from orthorhombic up, each axis's", "method": {"name": "quasi-harmonic phonons in a learned potential, starting from the crystal as relaxed in r²SCAN", "program": "the learned potential PET-OMat", "settings": {"potential": "PET-OMat"}, "run_in": "PET-OMat", "by_quantity": ["bulk modulus: PET-OMat, Reuss's bound at 300 K, on a structure that the potential relaxed and DFT didn't", "Grüneisen parameter: PET-OMat, quasi-harmonic to first order, on a structure that the potential relaxed and DFT didn't, at 300 K", "heat capacity: PET-OMat, quasi-harmonic to first order, at constant pressure, on a structure that the potential relaxed and DFT didn't, at 300 K", "linear thermal expansion: PET-OMat, quasi-harmonic to first order, on a structure that the potential relaxed and DFT didn't, at 300 K; a mean over directions", "mean linear thermal expansion: PET-OMat, quasi-harmonic to first order, on a structure that the potential relaxed and DFT didn't; a mean over directions"], "in_general": "The potential, not DFT, relaxes the crystal, whose phonons are calculated with it pulled and pushed. Grüneisen's relation gives the expansion, at the volume of 0 K. A potential's phonons can change erratically with strain. Which axis expands most is often wrong. The potential gives the forces and stresses. Our own scripts relax the crystal and take its compliance and force constants by finite differences, phonopy interpolates those, and the scripts sum over the modes.", "caveats": ["This first-order formula was chosen here over the full quasi-harmonic one because it matched measured expansions better, and this crystal may have been among those compared."]}, "structure": {"cell": {"a": 3.329, "c": 14.432}, "sites": [["Hf", "4f", "1/3", "2/3", 0.585], ["Sn", "2c", "1/3", "2/3", 0.25], ["C", "2a", 0, 0, 0]], "relaxed_in": "r²SCAN", "starting_structure": "a calculated one from the Materials Project"}, "values": {"mean_linear_thermal_expansion_at_300_K_by_a_learned_potential_in_10⁻⁶/K": 7.1, "mean_linear_thermal_expansion_from_300_to_1000_K_by_a_learned_potential_in_10⁻⁶/K": 7.7, "mean_Grüneisen_parameter_at_300_K_by_a_learned_potential": 1.44, "thermal_pressure_coefficient_at_300_K_by_a_learned_potential_in_MPa/K": 2.94, "Reuss_bulk_modulus_at_300_K_by_a_learned_potential_in_GPa": "135.5 (and 140.1 at 0 K without vibrations)", "heat_capacity_at_constant_pressure_at_300_K_by_a_learned_potential_in_J/(K·mol_of_atoms)": 21.9, "thermal_expansion_along_a_at_300_K_by_a_learned_potential_in_10⁻⁶/K": 6.8, "thermal_expansion_along_b_at_300_K_by_a_learned_potential_in_10⁻⁶/K": 6.8, "thermal_expansion_along_c_at_300_K_by_a_learned_potential_in_10⁻⁶/K": 7.8}, "notes_on_the_results": {"notes": ["Thermal expansion, quasi-harmonic to first order, in the learned potential PET-OMat, which learned PBE. The potential itself relaxed the crystal, to 17.52 Å³ per atom, and every value here is for that structure, which DFT didn't relax. The phonons are on a dense mesh, with the crystal pulled and pushed a little. The axes are those of its cell in P6_3/mmc, with a = 3.36 and c = 14.37 Å. The values along them are very unsure: the length of our pulls alone can part two equivalent directions by 10 × 10⁻⁶/K, as it did when hcp Zr was treated as orthorhombic. It leaves out electrons, spins, defects, melting and other changes of phase, and any anharmonicity beyond the modes' shift with strain.", "At 300 K the mean linear coefficient is 7.1 × 10⁻⁶/K: 6.8 across c and 7.8 along c. The mean coefficient is 4.8 at 100 K, 6.4 at 200 K, 7.4 at 400 K, 7.6 at 500 K, 7.8 at 700 K, 7.9 at 1000 K and 7.9 at 1300 K, and averages 7.7 from 300 to 1000 K. The modes and the stiffness are kept as at 0 K, so a real crystal's coefficient usually rises further when hot.", "At 300 K the coefficient is the mean Grüneisen parameter, 1.44, times the heat capacity, 2.05 J/(K cm³), over three times the bulk modulus, 138.0 GPa by Reuss's bound, all at the volume that zero-point motion gives at 0 K. The first two multiply to the thermal pressure coefficient, by which the pressure rises at fixed volume: 2.94 MPa/K.", "The lowest third of the modes, at 96 cm⁻¹ on average and with 52% of their kinetic energy on Hf, have a Grüneisen parameter of 1.41, and add 2.6 × 10⁻⁶/K to the mean coefficient. For the middle third (147 cm⁻¹, 79% on Hf) those are 1.55 and 2.8, and for the highest (462 cm⁻¹, 74% on C) 1.30 and 1.6.", "If the cell were held, the thermal pressure would grow by 2.84 across c and 3.16 along c, in MPa/K. The compliances that turn that into strain, at the volume of 0 K, are S₁₁ + S₁₂ = 3.65, S₁₃ = −1.15 and S₃₃ = 4.52 per TPa.", "Zero-point motion changes the static crystal's volume by +0.37%, and warming to 300 K by a further +0.45%. That takes the bulk modulus from the static crystal's 140.1 GPa to 135.5. The heat capacity at 300 K is 21.7 J/(K·mol of atoms) at constant volume, and 21.9 at constant pressure."], "on_the_method": {"caveats": ["The phonons are on a dense mesh, with the crystal pulled and pushed a little. The axes are those of its cell in P6_3/mmc, with a = 3.36 and c = 14.37 Å. The values along them are very unsure: the length of our pulls alone can part two equivalent directions by 10 × 10⁻⁶/K, as it did when hcp Zr was treated as orthorhombic. It leaves out electrons, spins, defects, melting and other changes of phase, and any anharmonicity beyond the modes' shift with strain."]}}, "run_times": {"this_calculation": ["The learned potential PET-OMat, relaxation (8 atoms): 10 s on 4 vCPUs (AMD EPYC).", "The learned potential PET-OMat, relaxation, and quasi-harmonic phonons in supercells (8-atom unit cell): 2.2 min on 4 vCPUs (AMD EPYC).", "Together these used 9.3 vCPU-minutes."]}}